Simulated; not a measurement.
{"formula": "Sr4Au2N", "space_group": "I4/mmm", "property": "Bader charges", "method": {"name": "r²SCAN, with Bader's analysis of the density", "program": "our DFT code", "known_error": "In our tests on over 100 crystals, our DFT code's and VASP's mean charges of an element differed by 0.01 e in the median, and by about 0.3 e at most, in perchlorates, where our DFT code's match a calculation with all the electrons."}, "notes": ["A Bader charge is not an oxidation state: in a salt it's usually smaller, and in an alloy it also counts how the atoms share the space.", "Our own script averages the atoms' charges, and gives any maximum of the density on a bond between two like atoms of a non-metal or metalloid to those atoms.", "Electrons between the atoms, as in an electride, count as an atom's unless the density has a maximum there.", "The values leave out spin–orbit coupling."], "values": {"mean_charges_e": {"Sr": 1.34, "Au": -1.69, "N": -1.99}, "mean_basin_volumes_Å3": {"Sr": 21.4, "Au": 50.2, "N": 20.0}}, "structure": {"cell": {"a": 5.101, "c": 15.848}, "sites": [["Sr", "4c", 0, 0.5, 0], ["Sr", "4e", 0, 0, 0.1659], ["Au", "4e", 0, 0, 0.3662], ["N", "2a", 0, 0, 0]], "relaxed_in": "r²SCAN", "starting_structure": "a calculated one from the Alexandria database"}, "ground_state": {"method": "r²SCAN", "program": "our DFT code", "energy_above_hull_meV_per_atom": 72, "magnetic_order": "none"}, "run_times": {"this_property": ["Our DFT code, r²SCAN single point with Bader charges (7 atoms, 400 k-points): 14 s on 4 vCPUs (AMD EPYC)."]}}